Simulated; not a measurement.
{"formula": "Dy2Al3Ge4", "space_group": "Cmce", "property": "relaxed structure and formation energy", "method": {"name": "r²SCAN", "program": "our DFT code", "known_error": "On compounds of trivalent lanthanides with 4f in the core in our tests, it missed measured volumes by 1.5% and five formation enthalpies by 0.1 eV per atom on average. Its competing phases and elements may have used one too. Put on one zero, their energies agreed within 0.13 meV per atom in nine of ten, but about one magnetic run in fifty ended in another state."}, "notes": ["A learned potential took the relaxation's first steps, and DFT finished it. No distortion of lower symmetry was looked for, except any that an order of spins or orbitals brings, so the crystal may be unstable against one.", "The hull is built from a list of measured and predicted phases of these elements, in the same method. Most of those were relaxed by a learned potential and then loosely by DFT, which in a few left the potential's cell as it was.", "The states at the Fermi level are averaged over about 0.1 eV.", "A label such as Al1 counts that element's sites, in the structure's order.", "The formation energy is relative to hcp Dy (taken without spin, though weak 5d moments would lower it by about 20 meV per atom), fcc Al and diamond Ge.", "Our list of phases has no other structure of this formula, so none was compared.", "Dy is calculated as trivalent, with its 4f electrons held in the core, so their moment and levels are left out. Its PAW file is pslibrary's, regenerated with an added f projector that was set by agreement with VASP.", "Holding 4f in the core leaves false steps in formation energy from one lanthanide to the next. The energy above the hull mostly cancels these steps. A frozen 4f shell overstates the lanthanides' contraction. In our r²SCAN tests against measured cells, insulators' volumes were typically 2% too large with Pr or Nd and 1 to 2% too small with Dy to Tm, against 0.5% too large with Y, La or Lu."], "values": {"formation_energy_eV_per_atom": -0.467, "energy_above_hull_meV_per_atom": 55, "band_gap_eV": 0.0, "states_at_fermi_level_per_eV_per_atom": 0.23, "unenhanced_sommerfeld_coefficient_mJ_per_K2_per_mol_of_atoms": 0.54, "density_g_per_cm3": 6.73, "volume_Å3_per_atom": 19.1, "magnetic_order_without_4f_moments": "none", "dimensions_of_bonding": 3, "is_polar": false, "nearest_neighbours_Å": {"Al–Ge": 2.5, "Dy–Ge": 3.04}, "neighbours": {"Dy": "8 Ge at 3.04 to 3.19 Å, 6 Al (2 at 3.19, 2 at 3.34 and 2 at 3.50 Å) and 1 Dy at 3.58 Å", "Al1": "6 Ge (4 at 2.55 and 2 at 2.76 Å) and 4 Dy at 3.50 Å", "Al2": "5 Ge (1 at 2.50, 2 at 2.58 and 2 at 2.85 Å), 2 Al at 3.01 Å and 4 Dy (2 at 3.19 and 2 at 3.34 Å)", "Ge1": "3 Al (1 at 2.50 and 2 at 2.55 Å), 2 Ge at 3.01 Å and 4 Dy (2 at 3.07 and 2 at 3.16 Å)", "Ge2": "5 Al (2 at 2.58, 1 at 2.76 and 2 at 2.85 Å) and 4 Dy (1 at 3.04, 1 at 3.10 and 2 at 3.19 Å)"}, "lowest_mixture_of_other_formulas": [{"formula": "DyAl2Ge2", "space_group": "P-3m1", "share_of_atoms": 0.741, "formation_energy_eV_per_atom": -0.488, "structure_is_from": "the Materials Project"}, {"formula": "Dy2AlGe3", "space_group": "Pnma", "share_of_atoms": 0.222, "formation_energy_eV_per_atom": -0.722, "structure_is_from": "the Materials Project"}, {"formula": "Ge", "share_of_atoms": 0.037}], "energy_above_that_mixture_meV_per_atom": 55}, "structure": {"cell": {"a": 6.012, "b": 14.626, "c": 7.819}, "sites": [["Dy", "8f", 0, 0.1144, 0.4191], ["Al", "4a", 0, 0, 0], ["Al", "8e", 0.25, 0.2845, 0.25], ["Ge", "8e", 0.25, 0.4556, 0.25], ["Ge", "8f", 0, 0.1866, 0.0547]], "relaxed_in": "r²SCAN", "before_relaxation": {"source": "a calculated one from the Materials Project", "space_group": "Cmce", "cell": {"a": 5.824, "b": 14.857, "c": 8.147}, "sites": [["Dy", "8f", 0, 0.1151, 0.4203], ["Al", "4a", 0, 0, 0], ["Al", "8e", 0.25, 0.2817, 0.25], ["Ge", "8e", 0.25, 0.4534, 0.25], ["Ge", "8f", 0, 0.1841, 0.0525]]}}, "notes_on_the_results": {"notes": ["The relaxed crystal is itself among the listed phases, one from the Materials Project, and the Materials Project or the COD lists a sample in its space group.", "No moments survive from a start with parallel spins.", "Its electrons could fill whole bands, but these overlap the next by at least 1.73 eV."]}, "run_times": {"relaxation_and_ground_state": ["The learned potential PET-OMat, first guess at the structure, which DFT may not use (18 atoms): 12 s on 4 vCPUs (AMD EPYC).", "Our DFT code, r²SCAN single point, 2 runs (18 atoms): 18 s (96 k-points, light settings) and 29 s (36 k-points, spin-polarised) on 4 vCPUs (AMD EPYC).", "Our DFT code, r²SCAN single point, 2 runs (18 atoms): 14 s (96 k-points, spin-polarised, light settings) and 16 s (300 k-points) on 16 vCPUs (AMD EPYC).", "Our DFT code, r²SCAN relaxation (18 atoms, 120 k-points, 7 steps): 30 s on 16 vCPUs (AMD EPYC).", "Our DFT code, r²SCAN single point with band energies (18 atoms, 160 k-points, bands at 136 k-points): 26 s on 16 vCPUs (AMD EPYC).", "Together these used 27 vCPU-minutes."]}}